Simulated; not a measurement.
{"formula": "Zn4TeSe3", "space_group": "P-43m", "property": "point defect", "of": {"defect": "Zn vacancy"}, "method": {"name": "r²SCAN+rVV10 supercell at one k-point, searched from several starting structures in PBEsol, corrected for its size, and set against HSE06's band edges", "program": "VASP 6.6.1, with our DFT code for the band edges and the permittivity, and pydefect 0.10.1 for the correction", "known_error": "This sort of defect wasn't checked systematically, but donors' levels deeper than 0.1 eV were 0.4 eV from measured ones on average, and anion vacancies' 0.6 eV, and localised holes were up to 0.8 eV too deep; formation energies were 0.5 eV off for Schottky and Frenkel pairs, nearly all in halides, and a like calculation of neutral oxygen vacancies was 0.8 eV off."}, "notes": ["Charges from +4 to −2 were calculated, in a supercell of 48 atoms whose images lie 10.0 Å apart. There, at one mean-value k-point, away from Γ, VASP relaxed 43 defect structures with PBEsol, and then, with r²SCAN+rVV10, the best at each charge that the defect held. A relaxation stops, often at its first step in the second functional, once it is predicted to gain under 4 meV more in the first or 8 meV in the second, and that gain is counted. One that runs out of steps may have up to 50 meV left. The size correction (after Kumagai and Oba) uses a static permittivity of 9.7.", "At a charge of 0 or above, the vacancy's holes can bond the anions around it in many ways. So further starting structures brought those anions together, or moved one towards the empty site. The most promising new structures, if any, were also relaxed in r²SCAN+rVV10, and count where it finds them clearly lower. A still lower one isn't ruled out.", "The remaining notes are on the crystal's structure and ground state.", "The gap in r²SCAN+rVV10 is typically 20 to 30% too narrow, by our tests.", "With spin–orbit coupling a gap in r²SCAN+rVV10 is usually too narrow, so it needn't be nearer the real one than the gap without."], "caution": "Some of these results are doubtful; see the notes after them.", "values": {"host_band_gap_eV": 2.13, "stable_charges": [2, 1, 0, -1, -2], "further_charges_may_be_stable": true, "transition_levels": [{"charges": "+2/+1", "above_valence_band_eV": null, "below_conduction_band_eV": null}, {"charges": "+1/0", "above_valence_band_eV": null, "below_conduction_band_eV": null}, {"charges": "0/-1", "above_valence_band_eV": null, "below_conduction_band_eV": null}, {"charges": "-1/-2", "above_valence_band_eV": 0.93, "below_conduction_band_eV": 1.2}], "formation_energy_with_fermi_level_at_valence_band_top_eV": {"+4": 3.09, "+3": 2.46, "+2": null, "+1": null, "0": 2.37, "-1": 2.49, "-2": 3.42}, "formation_energy_with_fermi_level_in_mid_gap_eV": 1.29, "growth_for_these_energies": {"favours_the_defect": "most", "chemical_potentials_from_elements_at_0_K_eV": {"Zn": -1.07}, "in_equilibrium_with": ["the phases into which the crystal would decompose, in its place", "elemental Te", "solid ZnTe from the Materials Project"]}, "opposite_growth": {"chemical_potentials_from_elements_at_0_K_eV": {"Zn": 0.0}, "in_equilibrium_with": ["the phases into which the crystal would decompose, in its place", "elemental Zn"], "adds_to_formation_energy_eV": 1.07}, "unpaired_electrons": {"+2": 0, "+1": 1, "0": 0, "-1": 1, "-2": 0}}, "structure": {"cell": {"a": 5.754}, "sites": [["Zn", "4e", 0.2591, 0.2591, 0.2591], ["Te", "1a", 0, 0, 0], ["Se", "3c", 0, 0.5, 0.5]], "relaxed_in": "r²SCAN+rVV10", "starting_structure": "an ordered model of a disordered alloy, made by putting other elements into a structure from the Materials Project or the Crystallography Open Database and relaxing it with the learned potential PET-OMat"}, "ground_state": {"method": "r²SCAN+rVV10", "program": "our DFT code", "energy_above_hull_meV_per_atom": 20, "magnetic_order": "none"}, "notes_on_the_results": {"notes": ["Aligned by the mean electrostatic potential, HSE06's valence-band top lies 0.30 eV below r²SCAN+rVV10's, and its conduction-band bottom 0.26 eV above r²SCAN+rVV10's, whose gap is 1.57 eV with the supercell's settings. These values leave out spin–orbit coupling, which narrows the ground state's gap by 0.17 eV. Unless it is said below, a deep level stays put while those edges move, so its depth changes by that edge's shift.", "With r²SCAN+rVV10, VASP also ran the states that are stable or nearly so in a larger supercell, of 96 atoms whose images lie 14.1 Å apart, but at a charge of 0, a carrier that was held in the first cell didn't stay localised there. So they all keep the first cell's energies, of which that state's is less sure than usual.", "The level (0/−1) isn't settled, since if the localised hole comes out too deep, it comes out too near the valence band. The crossing (0/−2) doesn't depend on that, and lies 0.52 eV above the valence-band top. At the level (−1/−2) the hole is localised on a single Te (one with 3 Zn neighbours), though it is at the point of spreading. Its energy is taken from the orbital that it empties, in the distorted cell with that orbital filled, since r²SCAN would spread it out, and moves with the valence-band top from r²SCAN to HSE06. In our tests holes that spread this far over their neighbours came out 0.2 to 0.3 eV too deep in a cell of the usual size. It isn't clear whether one of its orbitals shifts with a band edge from r²SCAN to HSE06, which leaves its donor level and its level (+2/+1) unsettled.", "At a charge of −2, its 3 nearest Se (at first 2.46 Å away) move about 0.1 Å inwards, and its nearest Te (at first 2.58 Å away) moves about 0.3 Å inwards. At a charge of 0, its 3 nearest Se (at first 2.46 Å away) move about 0.1 Å inwards, and its nearest Te (at first 2.58 Å away) moves about 0.5 Å inwards. At a charge of +1, with one unpaired electron and 54% of the atoms' spin on one Te and one Se, one Te atom nearby moves 1.2 Å towards the site, and then has 1 Se at 2.66 Å and 2 Zn at 2.77 to 2.81 Å. At a charge of +2, one Te atom nearby moves 1.7 Å towards the site, and then has 2 Se at 2.62 Å and 1 Zn at 2.91 Å. At a charge of −1 the defect has the localised hole. 54% of its orbital is on one Te. The Te's 3 bonds to Zn, of 2.55 Å, lengthen by 0.08 Å. The Te moves 0.25 Å relative to those neighbours.", "These energies put the crystal 20 meV per atom above its competing phases of other formulas, which is within the functional's error, so it is taken as level with them, which narrows the chemical potentials' range or fixes them.", "The following capture's numbers are only for information, and aren't settled, since the carrier is loosely trapped, and in GaN such a one's emission came out 0.8 eV too low. At a charge of −1 the defect can capture an electron from the conduction-band bottom, which frees 1.20 eV. The atoms then move, by 4.2 amu^½ Å in mass-weighted distance, and give 0.34 eV to phonons, so the emission peaks at 0.86 eV. Of that relaxation, 0.06 eV is the correction for the cell's size, mostly for the ions' polarisation beyond it. The motion and its forces are only those within the cell. By the forces that set off that motion, the phonons' mean energy is 19 meV, and so the Huang–Rhys factor is 19. That makes the band 0.19 eV wide at half its height in the cold, and 0.32 eV at 300 K. The two states' parabolas cross 0.53 eV up, which is the classical barrier to capture without light. Any error in HSE06's gap passes into these energies.", "These numbers aren't settled, and are only for information. With the Fermi level at the valence-band top, the formation energy came out at 2.21 eV at a charge of +2 and 2.29 eV at +1. Counted from the valence-band top, the runs put the level (+2/+1) at 0.08 eV, the level (+1/0) at 0.09 eV and the level (0/−1) at 0.12 eV.", "With the Fermi level less than 0.42 eV below the conduction-band bottom its energy is below zero, so it would form until it had pushed the Fermi level back.", "At a charge of +4 and +3, where it isn't stable, the last carriers may be the band's own, which only so small a cell holds near the defect. The size correction reaches 2.3 eV, so the energy at a charge of +4 is less sure. Only the nearest neighbours are listed, so longer bonds may be left out."]}, "run_times": {"this_property": ["Our DFT code, r²SCAN single point, 2 runs (8 atoms): 8 s (54 k-points) and 8 s (256 k-points) on 4 vCPUs (AMD EPYC).", "Our DFT code, r²SCAN single point with band energies, 3 runs (8 atoms): from 7 s (54 k-points, bands at 3 k-points) to 10 s (54 k-points, bands at 36 k-points) on 4 vCPUs (AMD EPYC), summing to 25 s.", "Our DFT code, HSE06 single point (8 atoms, 54 k-points): 17 s on 16 vCPUs (AMD EPYC).", "Our DFT code, r²SCAN DFPT Γ-point phonons, permittivity and Born charges with their ground state (8 atoms, 5×5×5 k-mesh, 7×7×7 k-mesh for the density and further k-points of its own for the field's response): 40 s on 16 vCPUs (AMD EPYC).", "pydefect, finite-size charge corrections, 55 runs: 2 to 5 s each on 4 vCPUs (AMD EPYC), summing to 2.3 min.", "Its runs, timed or not, include those on the perfect crystal, and any on an element, but not those behind its hull of competing phases."]}}